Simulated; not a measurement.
{"formula": "TiO2", "space_group": "I4_1/amd", "property": "the optical frequencies, with the atoms that move in each", "method": {"name": "lattice dynamics at Γ, starting from the crystal as relaxed in HSE06+D3", "program": "our DFT code", "run_in": "HSE06+D3", "as_run": ["Our DFT code calculated the vibrations at Γ by perturbation theory in HSE06+D3, for the relaxed crystal."], "in_general": "The harmonic frequencies at the zone centre of the primitive cell are calculated in the ground state's own method and magnetic order, for a metal or an insulator. They leave out the longitudinal shift, anharmonicity and the rest of the zone, so they can't show that a crystal is stable. Against 15 or more crystals' measurements, r²SCAN's and HSE06's highest frequency was typically 2 or 3% off, more if soft. Our DFT code gives the force constants, or VASP the forces on displaced atoms, from which our own scripts take them. The scripts impose the crystal's symmetry and the acoustic sum rule, and find the modes."}, "notes": ["Our DFT code calculated the vibrations at Γ by perturbation theory in HSE06+D3, for the relaxed crystal."], "structure": {"origin_choice": 2, "cell": {"a": 3.746, "c": 9.47}, "sites": [["Ti", "4a", 0, 0.75, 0.125], ["O", "8e", 0, 0.25, 0.0827]], "relaxed_in": "HSE06+D3", "starting_structure": "a measured one from the Crystallography Open Database"}, "values": {"lowest_optical_vibration_at_Γ_in_cm⁻¹": 152, "highest_vibration_at_Γ_without_the_longitudinal_shift_in_cm⁻¹": 655}, "notes_on_the_results": {"notes": ["Optical vibrations at Γ in cm⁻¹, each with the element that has the largest share of its kinetic energy: 152 (×2, 100% Ti), 186 (×2, 100% O), 258 (×2, 63% O), 364 (60% O), 406 (98% Ti), 448 (×2, 97% O), 525 (98% O), 541 (100% O), 574 (100% O), 655 (×2, 100% O). In a polar crystal these are the transverse frequencies.", "Each element's frequency in cm⁻¹, if one of its atoms moved in every primitive cell, all in step, with the other atoms held, as a root mean square over sites and directions: Ti 234 and O 445. That leaves out the forces between an atom and its own copies, the nearest 3.7 Å away, so an atom that moved alone could be far faster. The root mean square of all the frequencies at Γ, with the three acoustic ones as zero, is 388 cm⁻¹."]}, "run_times": {"this_calculation": ["Our DFT code, HSE06+D3 DFPT Γ-point phonons with their ground state (6 atoms, 243 k-points): 59 s on 16 vCPUs (AMD EPYC)."]}}